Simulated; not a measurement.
{"formula": "ZrCr3Ge2", "space_group": "P6_3/mmc", "property": "magnetic ground state among collinear orders", "method": {"name": "r²SCAN", "program": "dft", "known_error": "On metals of V to Ni other than oxides and halides in our tests, it told rightly whether a magnet has a net moment or is an antiferromagnet in 82 of 96, made strong magnets' net moments 14% too large on average, and gave moments to 13 of 22 that have no magnetic order. Its competing phases and elements may have used any of our builds. Put on one zero, their energies agreed within 0.13 meV per atom in nine of ten, but about one magnetic run in fifty ended in another state."}, "notes": ["The moments are spins alone, and a site's is that within a sphere whose radius is about 0.4 of its atom's shortest bond.", "A label such as Cr1 counts that element's sites, in the structure's order.", "Moments that are too large can reverse the polarisation's sign, as they do in iron.", "r²SCAN puts the magnetic metals Cr, Fe and Co too low in energy beside many of their compounds, so one that has been made can seem unstable, most of all where that element is among its competing phases.", "In our tests r²SCAN made most magnetic metals' net moments too large, a few by over half. A weak moment can be several times too large, and even a large one may not be real.", "r²SCAN's large moments on Cr made several metals' volumes over 5% too large in our tests."], "caution": "Some of these results are doubtful; see the notes after them.", "structure": {"cell": {"a": 4.112, "c": 12.822}, "sites": [["Zr", "2b", 0, 0, 0.25], ["Cr", "2a", 0, 0, 0], ["Cr", "4f", "1/3", "2/3", 0.0707], ["Ge", "4f", "1/3", "2/3", 0.6301]], "relaxed_in": "r²SCAN", "starting_structure": "a guess, made by putting other elements into a known structure and scaling its cell"}, "values": {"magnetic_order": "ferrimagnetic", "kind_of_order_is_decided_in_this_method": true, "net_moment_μB_per_formula_unit": 2.0, "magnetisation_T": 0.25, "site_moments_μB": {"Zr": -0.18, "Cr1": -2.7, "Cr2": 2.44, "Ge": -0.07}, "spin_polarisation_at_fermi_level_percent": -98, "list_of_orders": [{"order": "the ground state's order (spins opposed in all of the Cr1–Cr2 pairs at 2.54 Å, none of the Cr2–Cr2 pairs at 4.60 Å and all of the Cr1–Cr2 pairs at 5.99 Å)", "energy_meV_per_magnetic_atom": 0}, {"order": "spins opposed in all of the Cr1–Cr2 pairs at 2.54 Å, all of the Cr2–Cr2 pairs at 4.60 Å and none of the Cr1–Cr2 pairs at 5.99 Å", "energy_meV_per_magnetic_atom": 41}, {"order": "spins opposed in 3/4 of the Cr1–Cr2 pairs at 2.54 Å, half of the Cr2–Cr2 pairs at 4.60 Å and 3/4 of the Cr1–Cr2 pairs at 5.99 Å", "energy_meV_per_magnetic_atom": 140}]}, "ground_state": {"method": "r²SCAN", "program": "dft", "energy_above_hull_meV_per_atom": 91}, "notes_on_the_results": {"notes": ["By their coarse meshes of k-points, the list's energies can be several meV off.", "The polarisation is averaged over about 0.1 eV, and is negative since it favours the minority spin.", "Spins are opposed in all of the Cr1–Cr2 pairs at 2.54 Å and in none of the Cr2–Cr2 pairs at 2.99 Å.", "This is the lowest state found from 19 collinear starts. The list's distances and energies, per Cr, are from rougher runs with fewer k-points, on the structure relaxed from parallel spins. Some spins of a parallel start turned over by themselves, so there is no relaxed parallel state to compare with. The list leaves out further states, from +151 up.", "The majority spin has a gap of 0.22 eV, with the Fermi level within 0.05 eV of its upper edge."]}}